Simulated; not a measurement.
{"formula": "GaAl3N4", "space_group": "Cm", "property": "thermal expansion", "method": {"name": "the quasi-harmonic approximation to first order (Grüneisen's relation), by finite displacements in r²SCAN", "program": "The DFT code for the forces and stresses, with our own scripts for the phonons and their sums", "known_error": "In our test of r²SCAN on 31 insulators without moments, mostly simple and all bonded in three dimensions, the mean coefficient near 300 K was typically 9% from the measured one, and nine in ten were within 20%, while the seven whose axes were compared, all uniaxial, were typically 1 × 10⁻⁶/K off along an axis and 4 at worst, which a crystal that expands more may exceed."}, "notes": ["The phonons are frozen waves at 6 special wavevectors, in supercells of up to 32 atoms, with the crystal pulled and pushed by up to 0.8%.", "The modes and the stiffness are kept as at 0 K, so above 300 K a real crystal's coefficient usually rises further than these do.", "The full quasi-harmonic approximation, which lets the crystal soften as it swells and here, as a simplification, takes each frequency as a straight line in the strain, tends to overshoot in insulators.", "The listed modes are at the volume of 0 K, and their Grüneisen parameters are for pressure from all sides. A single mode's is less sure than a group's, above all at a low frequency.", "Left out are defects, melting and other changes of phase, and any anharmonicity beyond the modes' shift with strain.", "A mean coefficient is over the directions, and at one temperature unless a range is named. The bulk moduli are Reuss's bound. Those at 0 and 300 K are the static lattice's at those temperatures' volumes, so they have only the softening that comes from swelling. The modes are grouped by frequency, and their Grüneisen parameters are weighted by heat capacity. Those, the thermal pressures and any compliances are at the volume of 0 K with zero-point motion, and the mean coefficient is the thermal pressure over three times the modulus there.", "Wavevectors q are in the reciprocal axes of the conventional cell.", "The remaining notes are on the crystal's structure and ground state.", "The gap in r²SCAN is typically 20 to 30% too narrow, by our tests."], "caution": "Some of these results are doubtful; see the notes after them.", "structure": {"cell": {"a": 11.437, "b": 3.125, "c": 5.41, "beta": 118.23}, "sites": [["Ga", "2a", 0, 0, 0], ["Al", "2a", 0.2479, 0, 0.5825], ["Al", "2a", 0.4992, 0, 0.4999], ["Al", "2a", 0.7503, 0, 0.0836], ["N", "2a", 0.1937, 0, 0.1936], ["N", "2a", 0.4357, 0, 0.7633], ["N", "2a", 0.6886, 0, 0.6899], ["N", "2a", 0.9389, 0, 0.2791]], "relaxed_in": "r²SCAN", "starting_structure": "an ordered model of a disordered alloy, made by putting other elements into a structure from the Materials Project or the Crystallography Open Database and relaxing it with the learned potential PET-OMat"}, "values": {"mean_linear_expansion_at_300_K_1e-6_per_K": 3.3, "expansion_by_axis_at_300_K_1e-6_per_K": {"a": 3.3, "b": 3.3, "c": 3.4}, "principal_expansions_at_300_K_1e-6_per_K": [2.9, 3.3, 3.5], "mean_linear_expansion_by_temperature_1e-6_per_K": {"100 K": null, "200 K": 1.8, "300 K": 3.3, "400 K": 4.2, "500 K": 4.8, "700 K": 5.4, "1000 K": 5.7, "1300 K": 5.9}, "mean_linear_expansion_from_300_to_1000_K_1e-6_per_K": 5.0, "fully_quasi_harmonic_expansion_at_300_K_1e-6_per_K": 3.3, "mean_gruneisen_parameter_at_300_K": 0.81, "mean_frequency_by_third_of_the_modes_cm-1": {"lowest": 256, "middle": 533, "highest": 710}, "gruneisen_parameter_by_third_of_the_modes": {"lowest": 0.3, "middle": 1.1, "highest": 1.3}, "part_of_mean_expansion_by_third_of_the_modes_1e-6_per_K": {"lowest": 0.6, "middle": 1.5, "highest": 1.2}, "thermal_pressure_at_300_K_MPa_per_K": 2.0, "zero_point_swelling_percent_of_volume": 0.78, "volume_at_300_K_Å3_per_atom": 10.74, "density_at_300_K_g_per_cm3": 3.99, "static_bulk_modulus_GPa": 207, "bulk_modulus_at_0_K_GPa": 202, "bulk_modulus_at_300_K_GPa": 201, "heat_capacity_at_constant_pressure_at_300_K_J_per_K_mol_atoms": 15.7, "specific_heat_at_300_K_J_per_g_K": 0.609, "calculated_wavevectors": [{"at": "q = (1, 0, 0)", "percent_of_zone": 12.5, "modes_as_cm-1_and_gruneisen_parameter": [[129, 0.0], [136, 0.0], [174, 0.0], [174, 0.01], [216, -0.22], [224, 0.77], [321, 0.22], [325, 0.71], [349, 1.14], [381, 0.73], [426, 0.98], [510, 0.96], [585, 1.47], [610, 1.48], [629, 1.48], [642, 1.62], [649, 1.54], [658, 1.57], [668, 1.62], [675, 1.39], [718, 1.27], [735, 1.12], [790, 1.07], [826, 1.05]]}, {"at": "q = (1, 0, 1/2)", "percent_of_zone": 12.5, "modes_as_cm-1_and_gruneisen_parameter": [[145, 0.1], [152, 0.0], [196, -0.02], [197, -0.01], [234, 0.87], [254, 0.19], [290, 0.16], [356, 0.8], [359, 1.05], [361, 0.7], [407, 0.97], [472, 1.07], [589, 1.47], [601, 1.41], [635, 1.5], [642, 1.64], [650, 1.44], [658, 1.57], [668, 1.59], [680, 1.39], [728, 1.14], [743, 1.16], [807, 1.1], [839, 1.09]]}, {"at": "q = (3/4, 1/4, 0)", "percent_of_zone": 25.0, "modes_as_cm-1_and_gruneisen_parameter": [[176, 0.34], [182, 0.32], [217, 0.63], [252, 0.29], [285, 0.45], [322, 0.46], [338, 0.56], [351, 0.71], [406, 0.78], [417, 0.87], [430, 0.96], [484, 1.03], [612, 1.43], [618, 1.46], [635, 1.44], [649, 1.54], [652, 1.46], [661, 1.48], [682, 1.44], [684, 1.43], [702, 1.29], [722, 1.3], [767, 1.12], [817, 1.09]]}, {"at": "q = (3/4, 1/4, −1/2)", "percent_of_zone": 25.0, "modes_as_cm-1_and_gruneisen_parameter": [[172, 0.09], [190, 0.28], [209, 0.49], [237, 0.06], [282, 0.28], [305, 0.37], [327, 0.4], [366, 0.74], [397, 0.81], [426, 0.96], [445, 0.96], [479, 1.07], [597, 1.45], [618, 1.45], [633, 1.55], [643, 1.5], [655, 1.54], [666, 1.51], [670, 1.44], [675, 1.47], [711, 1.3], [743, 1.16], [776, 1.11], [804, 1.11]]}, {"at": "q = (1/2, 1/2, 0)", "percent_of_zone": 12.5, "modes_as_cm-1_and_gruneisen_parameter": [[187, 0.13], [213, 0.48], [255, 0.52], [268, 0.05], [320, 0.36], [351, 0.4], [372, 0.52], [381, 0.62], [419, 0.82], [473, 1.0], [475, 1.02], [521, 0.99], [596, 1.5], [629, 1.59], [635, 1.43], [643, 1.46], [661, 1.46], [672, 1.43], [684, 1.4], [686, 1.49], [700, 1.25], [713, 1.32], [749, 1.15], [750, 1.17]]}, {"at": "q = (1/2, 1/2, 1/2)", "percent_of_zone": 12.5, "modes_as_cm-1_and_gruneisen_parameter": [[177, -0.15], [196, 0.3], [221, 0.17], [265, -0.1], [298, 0.25], [303, 0.14], [320, 0.18], [379, 0.55], [426, 0.86], [506, 0.88], [517, 1.12], [555, 1.13], [603, 1.53], [626, 1.47], [636, 1.48], [643, 1.65], [655, 1.58], [662, 1.48], [667, 1.39], [679, 1.43], [713, 1.26], [721, 1.2], [725, 1.2], [741, 1.12]]}]}, "ground_state": {"method": "r²SCAN", "program": "dft", "energy_above_hull_meV_per_atom": 5, "magnetic_order": "none"}, "notes_on_the_results": {"notes": ["As a check, a set that samples the zone more coarsely (one special wavevector, in a supercell of 32 atoms) gives a mean coefficient of 3.5 × 10⁻⁶/K and a mean Grüneisen parameter of 0.87. In one direction the two sets' coefficients differ by up to 0.6 × 10⁻⁶/K. Both sets were chosen by the learned potentials PET-OMAD and PET-MAD, which give 3.7 and 3.7 × 10⁻⁶/K for the mean coefficient, on structures that the potentials relaxed and DFT didn't.", "At 100 K these wavevectors give a mean coefficient of 0.3 × 10⁻⁶/K, which may be far off and isn't counted as a result, since they stand poorly for the lowest modes.", "In the coarser set of wavevectors, the Grüneisen parameters of the groups of modes differ by up to 0.13, and their mean frequencies by up to 4%.", "Modes with a negative Grüneisen parameter cancel under 1% of what the rest adds to the mean coefficient. In the coarser set that share is 0%.", "In so low a symmetry the expansion's principal directions needn't be the cell's axes. That of the lowest coefficient lies at 56° to a, 90° to b and 63° to c, and that of the highest at 34° to a, 90° to b and 27° to c. At the rate that holds at 300 K, β changes by +0.03° for each 1000 K.", "In DFT the crystal has no imaginary mode at the wavevectors that were calculated for these numbers, near the volume that zero-point motion gives it. It is stable throughout the zone in the learned potentials PET-OMAD, PET-MAD and PET-OMat, on structures that the potentials relaxed and DFT didn't.", "A separate calculation of its harmonic spectrum, by frozen waves, found no imaginary mode at its own wavevectors."]}, "run_times": {"this_property": ["The learned potential PET-OMAD, relaxation, and quasi-harmonic phonons in supercells (8-atom unit cell): 2.2 min on 4 vCPUs (AMD EPYC).", "The learned potential PET-MAD, relaxation, and quasi-harmonic phonons in supercells (8-atom unit cell): 3.0 min on 4 vCPUs (AMD EPYC).", "The learned potential PET-OMat, relaxation, and quasi-harmonic phonons in supercells (8-atom unit cell): 3.0 min on 4 vCPUs (AMD EPYC).", "r²SCAN single point, 716 runs: from 7 s (8 atoms, 240 k-points) to 20 s (16 atoms, 4×4×4 k-mesh) on 4 vCPUs (AMD EPYC), summing to 2.8 h.", "r²SCAN single point, 384 runs (32 atoms): from 7 s (30 k-points) to 27 s (36 k-points) on 16 vCPUs (AMD EPYC), summing to 70 min.", "Together these used 31 vCPU-hours."]}}